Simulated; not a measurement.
{"formula": "RbAgSO4", "space_group": "P31c", "property": "electric field gradients and quadrupole couplings", "method": {"name": "r²SCAN", "program": "dft", "known_error": "In our tests on 74 crystals, 83 quadrupole couplings of various elements lay typically 10% from the measured ones, and within 25% four times in five, though small ones can be far off."}, "notes": ["The gradients are for atoms at rest. Vzz is the tensor's principal value of largest size. A coupling is the size of eQVzz/h, for the isotope's tabulated quadrupole moment Q (Stone, IAEA, INDC(NDS)-0833, 2021). A site's number counts its element's sites in the structure's order.", "The remaining notes are on the crystal's structure and ground state.", "r²SCAN puts Cu's and Ag's filled d levels too high, so such a compound's gap is typically 0.8 to 1.5 eV too narrow, and can close."], "structure": {"cell": {"a": 5.504, "c": 9.196}, "sites": [["Rb", "2a", 0, 0, 0], ["Ag", "2b", "1/3", "2/3", 0.2265], ["S", "2b", "1/3", "2/3", 0.7988], ["O", "2b", "1/3", "2/3", 0.9593], ["O", "6c", 0.1095, 0.3896, 0.744]], "relaxed_in": "r²SCAN", "starting_structure": "a calculated one, made by putting other elements into a structure from the Materials Project or the Crystallography Open Database and relaxing it with the learned potential PET-OMat"}, "values": {"sites": {"Rb": {"Vzz_1e21_V_per_m2": -4.33, "asymmetry": 0.0, "Vzz_axis": "along c", "isotope": "87Rb", "quadrupole_coupling_size_MHz": 14.0, "highest_NQR_line_MHz": 6.98}, "Ag": {"Vzz_1e21_V_per_m2": 9.8, "asymmetry": 0.0}, "S": {"Vzz_1e21_V_per_m2": -0.49, "asymmetry": 0.0, "isotope": "33S", "quadrupole_coupling_size_MHz": 0.825, "highest_NQR_line_MHz": 0.412}, "O1": {"Vzz_1e21_V_per_m2": 13.9, "asymmetry": 0.0, "isotope": "17O", "quadrupole_coupling_size_MHz": 8.63, "highest_NQR_line_MHz": 2.59}, "O2": {"Vzz_1e21_V_per_m2": 13.4, "asymmetry": 0.28, "isotope": "17O", "quadrupole_coupling_size_MHz": 8.31, "highest_NQR_line_MHz": 2.46}}}, "ground_state": {"method": "r²SCAN", "program": "dft", "energy_above_hull_meV_per_atom": 16, "magnetic_order": "none"}, "run_times": {"this_property": ["r²SCAN single point with electric field gradients (14 atoms, 196 k-points): 22 s on 4 vCPUs (Intel Xeon)."]}}